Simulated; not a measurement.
{"formula": "Mg3Cu4Ga4", "space_group": "Immm", "property": "orbital make-up of the electronic states", "method": {"name": "r²SCAN, with Löwdin's projections of the states", "program": "our DFT code", "known_error": "In our tests on 61 crystals, our DFT code and VASP agreed within 0.05 eV on a centre and 1 point on a share nine times in ten, but another choice of orbitals often changes a share by 10 to 60% of itself, and typically moves a centre by 0.1 eV, or by 0.3 for an early metal's d and 0.7 for a metal's p."}, "notes": ["Our DFT code projects the states on free atoms' orbitals, made orthogonal by Löwdin's method, and our own script averages over energy, so counts and shares are approximate.", "A shell's centre is the mean energy of the middle 80% of its filled states, over all its element's atoms, and its marks are the means around their 10% and 90% points. Its count includes its share of the bonds, so a formally empty shell has one too.", "Energies are from the Fermi level, and states are counted down to −12 eV, or −17 for Ga 4s and Ga 4p. A shell may have gaps between its marks, so its centre is a mean and needn't be a level. Weight in a distant band can pull a mark far out, and the centre too.", "Densities of states are of both spins, and are converged to about 5%, except beside narrow peaks and in dips. Those at the Fermi level are averaged over about 0.1 eV, so beside a steep edge they take in its tail.", "The rest of the states lies in shells that aren't named, such as most elements' outer s, or in no orbital, as between the atoms. Most metals' empty p shells aren't projected on, so their neighbours' counts and shares take in part of that weight."], "structure": {"cell": {"a": 3.94, "b": 7.064, "c": 12.665}, "sites": [["Mg", "2a", 0, 0, 0], ["Mg", "4j", 0.5, 0, 0.3819], ["Cu", "4h", 0, 0.1753, 0.5], ["Cu", "4i", 0, 0, 0.2257], ["Ga", "8l", 0, 0.3096, 0.3274]], "relaxed_in": "r²SCAN", "starting_structure": "a calculated one from the Alexandria database"}, "values": {"filled_shells": {"Cu 3d": {"electrons_per_atom": 9.8, "centre_eV": -3.56, "lower_mark_eV": -4.4, "upper_mark_eV": -2.7}, "Ga 4s": {"electrons_per_atom": 1.3, "centre_eV": -6.54, "lower_mark_eV": -9.9, "upper_mark_eV": -1.5}, "Ga 4p": {"electrons_per_atom": 2.8, "centre_eV": -3.5, "lower_mark_eV": -7.6, "upper_mark_eV": -0.6}}, "states_at_the_fermi_level_per_eV_per_atom": 0.28, "mean_states_per_eV_per_atom_in_ranges_from_the_fermi_level": {"−1.5 to 0 eV": 0.34, "−0.3 to 0 eV": 0.3, "0 to 0.3 eV": 0.25, "0 to 1.5 eV": 0.26}, "shares_at_the_fermi_level_percent": {"Ga 4p": 49, "Ga 4s": 10, "Cu 3d": 9, "the rest": 32}, "states_at_the_fermi_level_per_eV_per_atom_of_its_element": {"Cu 3d": 0.068, "Ga 4s": 0.077, "Ga 4p": 0.38}}, "ground_state": {"method": "r²SCAN", "program": "our DFT code", "energy_above_hull_meV_per_atom": 97, "magnetic_order": "none"}, "notes_on_the_results": {"notes": ["Within 1.5 eV of the Fermi level the density of states, per eV and atom and averaged over about 0.1 eV, is highest (0.45) at −0.85 eV. Within 1.5 eV of the Fermi level it is lowest (0.24) at +0.20 eV."]}, "run_times": {"this_property": ["Our DFT code, r²SCAN single point with density of states (11 atoms, 10×10×10 k-mesh, 18×18×18 k-mesh for the density of states): 61 s on 16 vCPUs (AMD EPYC)."]}}